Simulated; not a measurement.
{"formula": "PbAtBr2", "space_group": "C2/m", "property": "electric field gradients and quadrupole couplings", "method": {"name": "r²SCAN+rVV10", "program": "dft", "known_error": "In our tests on 74 crystals, 83 quadrupole couplings of various elements lay typically 10% from the measured ones, and within 25% four times in five, though small ones can be far off."}, "notes": ["The gradients are for atoms at rest. Vzz is the tensor's principal value of largest size. A coupling is the size of eQVzz/h, for the isotope's tabulated quadrupole moment Q (Stone, IAEA, INDC(NDS)-0833, 2021). A site's number counts its element's sites in the structure's order.", "Spin–orbit coupling is left out, which can move the gradients at and beside Pb and At. In our tests it moved some heavy elements' by next to nothing, and Bi's in Bi₂Se₃ by over half.", "We haven't compared a gradient at Pb and At with measurement, so the known error doesn't cover it.", "The remaining notes are on the crystal's structure and ground state.", "Nearly all the compounds of At from which the hull is built are copies of like elements' compounds, so a missing competing phase is likelier than usual.", "Spin–orbit coupling, left out unless a result names it, is strong in At. In our r²SCAN tests it raised four astatides' formation energies by 0.2 eV per At atom, lowered KAtF₄'s by as much, and narrowed the astatides' gaps by up to 0.9 eV.", "The ground state's two gaps alone don't show whether spin–orbit coupling has inverted the bands.", "Without spin–orbit coupling, the gap in r²SCAN+rVV10 of a compound of Pb, Bi or Po can be far wider than the real one, as it is in PbTe and Bi₂Te₃.", "With spin–orbit coupling a gap in r²SCAN+rVV10 is usually too narrow, unless the bands are inverted, so it needn't be nearer the real one than the gap without."], "caution": "Some of these results are doubtful; see the notes after them.", "values": {"sites": {"Pb": {"Vzz_1e21_V_per_m2": -5.3, "asymmetry": 0.5}, "At": {"Vzz_1e21_V_per_m2": 271, "asymmetry": 0.2}, "Br1": {"Vzz_1e21_V_per_m2": -11.7, "asymmetry": 0.98, "isotope": "79Br", "quadrupole_coupling_size_MHz": 87.0, "highest_NQR_line_MHz": 50.0}, "Br2": {"Vzz_1e21_V_per_m2": -4.46, "asymmetry": 0.75, "Vzz_axis": "at 64° to its shortest bond (to Pb)", "isotope": "79Br", "quadrupole_coupling_size_MHz": 33.3, "highest_NQR_line_MHz": 18.1}}}, "structure": {"cell": {"a": 19.15, "b": 4.477, "c": 8.126, "beta": 110.24}, "sites": [["Pb", "4i", 0.2253, 0, 0.2183], ["At", "4i", 0.0414, 0, 0.1875], ["Br", "4i", 0.1757, 0, 0.5689], ["Br", "4i", 0.3399, 0, 0.0471]], "relaxed_in": "r²SCAN+rVV10", "starting_structure": "a guess, made by putting other elements into another crystal's structure, with its cell estimated from like compounds, by learned potentials and a fit to DFT's volumes"}, "ground_state": {"method": "r²SCAN+rVV10", "program": "dft", "energy_above_hull_meV_per_atom": 62, "magnetic_order": "none"}, "notes_on_the_results": {"notes": ["By Löwdin's projections, Br1's p orbital along the axis of Vzz holds 1.88 electrons, and the two across it 1.77 each on average; Br2's p orbital along the axis of Vzz holds 1.84 electrons, and the two across it 1.77 each on average. These counts move charge from anions to cations, so they compare only between sites with like neighbours, and to about 0.03 electron. In our tests an imbalance of under 0.2 electron followed the gradient poorly.", "Where the asymmetry is near 1, Vzz's sign and axis say little."]}, "run_times": {"this_property": ["r²SCAN+rVV10 single point with electric field gradients (8 atoms, 135 k-points): 48 s on 4 vCPUs (Intel Xeon).", "r²SCAN+rVV10 single point (8 atoms, 135 k-points): 43 s on 4 vCPUs (Intel Xeon).", "Together these used 6.1 vCPU-minutes."]}}